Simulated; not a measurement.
{"formula": "Cs2HgI", "space_group": "Cmcm", "property": "electric field gradients and quadrupole couplings", "method": {"name": "r²SCAN+rVV10", "program": "dft", "known_error": "These runs use's own PAW data, which differ from the ground state's."}, "notes": ["The gradients are for atoms at rest. Vzz is the tensor's principal value of largest size. A coupling is the size of eQVzz/h, for the isotope's tabulated quadrupole moment Q (Stone, IAEA, INDC(NDS)-0833, 2021). A site's number counts its element's sites in the structure's order.", "Spin–orbit coupling is left out, which can move the gradients at and beside Hg and I. In our tests it moved some heavy elements' by next to nothing, and Bi's in Bi₂Se₃ by over half.", "We haven't compared a gradient at Hg with measurement, so the known error doesn't cover it."], "caution": "Some of these results are doubtful; see the notes after them.", "structure": {"cell": {"a": 5.513, "b": 29.52, "c": 5.177}, "sites": [["Cs", "4c", 0, 0.0649, 0.25], ["Cs", "4c", 0, 0.3218, 0.25], ["Hg", "4c", 0, 0.473, 0.25], ["I", "4c", 0, 0.193, 0.25]], "relaxed_in": "r²SCAN+rVV10", "starting_structure": "a calculated one from the Alexandria database"}, "values": {"sites": {"Cs1": {"Vzz_1e21_V_per_m2": 3.92, "asymmetry": 0.15, "isotope": "133Cs", "quadrupole_coupling_size_MHz": 0.325, "highest_NQR_line_MHz": 0.07}, "Cs2": {"Vzz_1e21_V_per_m2": 3.01, "asymmetry": 0.74, "isotope": "133Cs", "quadrupole_coupling_size_MHz": 0.25, "highest_NQR_line_MHz": 0.05}, "Hg": {"Vzz_1e21_V_per_m2": -14.2, "asymmetry": 0.86, "Vzz_axis": "along c", "isotope": "201Hg", "quadrupole_coupling_size_MHz": 133, "highest_NQR_line_MHz": 74.4}, "I": {"Vzz_1e21_V_per_m2": 1.09, "asymmetry": 0.42, "isotope": "127I", "quadrupole_coupling_size_MHz": 18.2, "highest_NQR_line_MHz": 5.29}}}, "ground_state": {"method": "r²SCAN+rVV10", "program": "dft", "energy_above_hull_meV_per_atom": 58, "magnetic_order": "none"}, "notes_on_the_results": {"notes": ["At Hg, a coarser mesh of k-points changes the gradient by 6%.", "At Cs1, Cs2 and I, a coarser mesh of k-points may change the gradient by up to a quarter, or by 0.04 × 10²¹ V/m² where it is small.", "Where the asymmetry is near 1, Vzz's sign and axis say little."]}, "run_times": {"this_property": ["r²SCAN+rVV10 single point with electric field gradients (8 atoms, 960 k-points): 3.1 min on 4 vCPUs (Intel Xeon).", "r²SCAN+rVV10 single point with electric field gradients on a coarser k-mesh as a check (8 atoms, 480 k-points): 36 s on 4 vCPUs (Intel Xeon).", "Together these used 15 vCPU-minutes."]}}